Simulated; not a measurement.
{"formula": "Cs2UIBr5", "space_group": "I4mm", "property": "Bader charges", "method": {"name": "r²SCAN+U (U = 1 eV on uranium), with Bader's analysis of the density", "program": "our DFT code", "known_error": "In our tests on over 100 crystals, our DFT code's and VASP's mean charges of an element differed by 0.01 e in the median, and by about 0.3 e at most, in perchlorates, where our DFT code's match a calculation with all the electrons."}, "notes": ["A Bader charge is not an oxidation state: in a salt it's usually smaller, and in an alloy it also counts how the atoms share the space.", "Our own script averages the atoms' charges, and gives any maximum of the density on a bond between two like atoms of a non-metal or metalloid to those atoms.", "The values leave out spin–orbit coupling.", "The remaining notes are on the crystal's structure and ground state.", "The ground state's moments on uranium are the spins alone, without the orbital moments that spin–orbit coupling brings. The real moments on uranium, and their order, may be quite different, or they may vanish.", "In our tests on UO₂, CeO₂ and CeF₃, the gap in r²SCAN+U was about 1 to 3 eV too narrow (against the measured gaps in Chen and Kaltsoyannis, J. Phys. Chem. C 126, 11426, 2022; Lukens et al., Chemical Science, 2023; and Itoh et al., Journal of Luminescence, 2009).", "With spin–orbit coupling a gap in r²SCAN+U is usually too narrow, so it needn't be nearer the real one than the gap without.", "r²SCAN+U can choose the wrong magnetic order, or give one to a crystal that really has none."], "caution": "The crystal's structure or ground state is in some doubt; see the notes after the results.", "structure": {"cell": {"a": 8.027, "c": 11.514}, "sites": [["Cs", "4b", 0, 0.5, 0], ["U", "2a", 0, 0, 0.2485], ["I", "2a", 0, 0, 0.5126], ["Br", "2a", 0, 0, 0.0059], ["Br", "8c", 0.2448, 0.2448, 0.2527]], "relaxed_in": "r²SCAN+U (U = 1 eV on uranium)", "starting_structure": "a calculated one from the Alexandria database"}, "values": {"mean_charges_e": {"Cs": 0.88, "U": 2.2, "I": -0.62, "Br": -0.67}, "mean_basin_volumes_Å3": {"Cs": 41.9, "U": 20.2, "I": 50.7, "Br": 42.7}}, "ground_state": {"method": "r²SCAN+U", "program": "our DFT code", "energy_above_hull_meV_per_atom": 4, "magnetic_order": "ferromagnetic", "kind_of_order_is_decided_in_this_method": false}, "notes_on_the_results": {"notes": ["The remaining notes are on the crystal's structure and ground state.", "The magnetic order is undecided, since the lowest states are too close to rank with confidence. The spins lie 8.0 Å or more apart and hardly couple, so they would be paramagnetic at all but the lowest temperatures.", "The gap depends on the order: in r²SCAN+U and on the same k-points, another state, with opposed spins and no net moment, has a gap that is 0.06 eV wider.", "An order of the f orbitals strains the crystal by up to 0.4% and shifts atoms by up to 0.04 Å, which is averaged out in the structure that is given."]}, "run_times": {"this_property": ["Our DFT code, r²SCAN+U single point with Bader charges (9 atoms, 120 k-points, spin-polarised): 65 s on 16 vCPUs (Intel Xeon)."]}}